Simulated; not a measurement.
{"formula": "Rb2TcI4Br2", "space_group": "C2/m", "property": "magnetic ordering temperature, exchange couplings and magnons", "method": {"name": "r²SCAN+rVV10 fit to collinear orders' energies, with a classical Monte Carlo", "program": "The DFT code and UppASD 6.0.2", "known_error": "On insulators in our tests, it came within a quarter of the measured ordering temperature for 8 of 17, and was mostly too high."}, "notes": ["The couplings are from the energies of collinear orders, with the relaxed crystal held. 13 runs were made, in cells of up to 36 atoms. The k-meshes have 8 to 18 points.", "The Curie–Weiss temperature is much rougher than an ordering temperature, and can have the wrong sign where couplings compete.", "A coupling's neighbours are the number of such pairs that an atom of its first site has, on average.", "With the same couplings, quantum spins S would have mean-field and Curie–Weiss temperatures (S + 1)/S times as large as these classical ones.", "The values leave out spin–orbit coupling.", "The remaining notes are on the crystal's structure and ground state.", "Without a U, the gap in r²SCAN+rVV10 of a compound with moments on an open d shell can be several times too narrow.", "r²SCAN+rVV10 can choose the wrong magnetic order, or give one to a crystal that really has none."], "caution": "Some of these results are doubtful; see the notes after them.", "values": {"neel_temperature_K": 13, "mean_field_temperature_K": 25, "curie_weiss_temperature_K": -60, "model_keeps_the_order": true, "magnon_bandwidth_meV": 7.3, "fastest_magnon_speed_km_per_s": 6.3, "mean_spins_with_what_they_induce_μB": {"Tc": 3.0}, "chief_couplings": [{"pair": "Tc–Tc", "distance_Å": 7.61, "neighbours": 2, "spins": "parallel", "J_meV": -1.05}, {"pair": "Tc–Tc", "distance_Å": 7.63, "neighbours": 2, "spins": "parallel", "J_meV": -1.27}, {"pair": "Tc–Tc", "distance_Å": 7.72, "neighbours": 4, "spins": "opposed", "J_meV": -1.19}, {"pair": "Tc–Tc", "distance_Å": 7.98, "neighbours": 4, "spins": "opposed", "J_meV": -1.56}]}, "structure": {"cell": {"a": 10.383, "b": 11.42, "c": 7.629, "beta": 133.05}, "sites": [["Rb", "4h", 0, 0.2273, 0.5], ["Tc", "2a", 0, 0, 0], ["I", "4g", 0, 0.2408, 0], ["I", "4i", 0.2822, 0, 0.4872], ["Br", "4i", 0.2077, 0, 0.9355]], "relaxed_in": "r²SCAN+rVV10", "starting_structure": "a calculated one from the Alexandria database"}, "ground_state": {"method": "r²SCAN+rVV10", "program": "dft", "energy_above_hull_meV_per_atom": 2, "magnetic_order": "antiferromagnetic"}, "notes_on_the_results": {"notes": ["They are fitted to E = −Σ J e·e over pairs of unit vectors, so a positive J favours parallel spins. There are 4 couplings, out to 8.0 Å, which take in those of longer bonds. The fit misses the energies by 0.18 meV per spin, where those energies span 11 meV per spin. So large a misfit could hide weak couplings that matter, so the results are rough.", "All of one atom's couplings add up to: Tc +6.34 meV. In such a sum each counts as positive where it favours this order. In the model, parallel spins lie 11 meV per spin above this order, with the structure held.", "This order isn't quite stable in the model, but cooling it in UppASD finds nothing that is lower by a thousandth of its energy.", "In one direction its order has next to no stiffness, since its layers or chains are hardly coupled or since couplings cancel, and a lone layer or chain of such spins never quite orders. So the Monte Carlo's figure is only an estimate: the temperature at which the order spreads across the finite sample that was simulated, or across one of its layers. Whether and where the real crystal orders would depend on its anisotropy and on quantum fluctuations, which are left out. Couplings that oppose this order cancel 42% of those that favour it. The Monte Carlo's figure is sensitive to errors in that share.", "The magnons are from linear spin-wave theory without anisotropy. The long waves' speed in the slowest direction couldn't be settled."]}, "run_times": {"this_property": ["r²SCAN+rVV10 single point, 13 runs (spin-polarised): from 15 s (18 atoms, 18 k-points) to 39 s (36 atoms, 8 k-points) on 16 vCPUs (Intel Xeon), summing to 5.5 min.", "UppASD, classical Heisenberg Monte Carlo temperature scan with the model's ground state and spin waves (2 spins and 12 couplings per cell, supercells of some thousands of spins): 21 s on 16 vCPUs (AMD EPYC).", "Together these used 93 vCPU-minutes."]}}